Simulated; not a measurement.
{"step": "CH2C* → CHC* + H*", "face": "NiSi(111)", "about": "Part of a network of reactions for the thermal atomic layer deposition of NiSi on itself. The slab was cut from the crystal at rev-vdW-DF2's lattice (a = 5.156, b = 3.364, c = 5.600 Å), and is 8.2 Å thick, with its lowest 57% of atoms held and Ni and Si outermost. In rev-vdW-DF2 it had the lowest surface energy, by only 1 to 3%, of 39 endings of 9 low-index faces that aren't polar, each in its smallest cell, at chemical potentials midway between those of the film's equilibria with its two neighbouring solids. In rev-vdW-DF2's tests of this slab with Cl, CO and an adatom, a finer k-mesh than the energies' moved an energy of adsorption by up to 0.01 eV (0.8%), a wider cell (where the site was the same) by 0.009 eV (0.7%), and more held layers by 0.03 eV (2.3%), where the percentages are of those energies' mean size.", "method": "Plane-wave PAW DFT in our DFT code. rev-vdW-DF2 made the structures and vibrations, from starts that learned potentials proposed, and r²SCAN+rVV10, optB88-vdW and RPBE are single points on those structures. optB88-vdW is close kin to rev-vdW-DF2, so their agreement shows little, and RPBE has no dispersion, so it binds large fragments too weakly. A star marks what is adsorbed. Each fragment is alone in its cell on a clean face, where a film that grows is crowded and rough. Energies are electronic, with no zero-point energy unless they say so. The slab is Ni42Si48, with its lowest 51 atoms held, in a cell of 1.16 nm² by 22.5 Å, with a dipole correction. Its k-mesh is 2×2 shifted for structures and 3×3 shifted for energies, which are extrapolated from a Gaussian smearing of 0.2 eV. Each energy had a search for lower electronic states. rev-vdW-DF2's also tested for a magnet, and the other methods have spin only where it found one. Wavenumbers are with the slab held still, so by the reduced mass the stretch of a bond to one of its atoms is too low, by up to about half where that atom is much the lighter. Reactants and products are each at their lowest found, and apart, from runs that aren't among those timed here. Atoms count as bonded within 1.22 times the sum of their covalent radii plus 0.1 Å, and hollows of different stacking aren't told apart.", "search": "The learned potential PET-MAD began 18 scans and 40 guesses with the bonds half made, and refined the lowest, which it also tried at 24 other places. Another learned potential climbed from 32 copies of the lowest tops. DFT tried 2 of the lowest paths, and a lower one may exist. Moves between sites and conformers are taken to be faster than the step. One calculator jumped between all these structures, which is the likely cause of any warning on its trajectory's energy.", "known_errors": ["Against 15 barriers of small molecules on Ru, Rh, Ir and NiAl, derived from measurements (three are those of functionals that match molecular beams, one of them RPBE), the mean absolute error was 0.41 eV (46% of the mean size) in rev-vdW-DF2, 0.50 (55%) in r²SCAN+rVV10, 0.35 (39%) in optB88-vdW and 0.16 (18%) in RPBE. On average rev-vdW-DF2 put the 7 from the gas 0.56 eV (77%) too low, the 5 splittings on the surface 0.29 eV (31%) too low and the 3 recombinations 0.28 eV (22%) too high. In rev-vdW-DF2, 29 differences between them of over 0.2 eV (0.87 on average) were 58% off, and 86% had the right sign. So rev-vdW-DF2 missed our pass mark (0.2 eV and 25%, with differences under 50% off and 85% right in sign). RPBE met it. Trends between faces are barely tested. No measured case had a halogen, a precursor or a large ligand, or was on Mo or a silicide.", "A random 162 steps were searched again on PET-MAD alone, about three times as hard and from another seed. In rev-vdW-DF2 its top was over 0.1 eV lower (about 14% of a typical barrier) in 24, and that much higher in 11. Only 10 of the lower ones were converged saddles that lead to the products, and those were at most 0.5 eV lower.", "As a test of the program alone, VASP made r²SCAN+rVV10 single points on the same structures for 1099 steps of smaller fragments without spin. Its barriers differed from our DFT code's by a mean 0.004 eV (0.6% of their mean size), and by at most 0.03."], "outcome": "The top is a saddle that was converged on DFT's forces, with a negative curvature along its mode. DFT relaxations from its two sides gave the structures before and after it. Those could stop at 0.05 eV/Å, so either may be a shelf and no true minimum.", "top_above_the_reactants_eV": {"rev-vdW-DF2": 1.58, "r²SCAN+rVV10": 1.68, "optB88-vdW": 1.59, "RPBE": 1.65, "range": "0.10 eV, 6% of their mean size (0.10 eV without RPBE)"}, "reaction_energy_eV": {"rev-vdW-DF2": 0.51, "r²SCAN+rVV10": 0.53, "optB88-vdW": 0.51, "RPBE": 0.53, "range": "0.02 eV, 4% of their mean size (0.02 eV without RPBE)", "signs": "agree"}, "rates": {"about": "By transition-state theory, at kT/h over the highest in free energy of the top and the two sides, with no tunnelling, diffusion or count of equivalent paths. Where two fragments meet, a constant is per site, and is to be multiplied by both coverages. The adsorbate's atoms vibrate harmonically on a rigid slab, with imaginary modes and those under 50 cm⁻¹ raised to that, which understates the entropy of what is loosely bound.", "°C": [200, 300, 400], "forward": {"rev-vdW-DF2_zero_point_change_to_the_top_eV": -0.2, "rev-vdW-DF2_prefactor_over_the_top_at_300_°C_per_s": "1.5e+13", "log10_rate_constant_per_s": {"rev-vdW-DF2": [-1.6, 1.1, 3.0], "r²SCAN+rVV10": [-2.6, 0.2, 2.2], "optB88-vdW": [-1.7, 1.0, 2.9], "RPBE": [-2.3, 0.5, 2.4], "range": [1.0, 0.9, 0.8], "range_without_RPBE": [1.0, 0.9, 0.8]}}, "backward": {"rev-vdW-DF2_zero_point_change_to_the_top_eV": -0.09, "rev-vdW-DF2_prefactor_over_the_top_at_300_°C_per_s": "1.3e+13", "log10_rate_constant_per_s": {"rev-vdW-DF2": [2.7, 4.6, 5.9], "r²SCAN+rVV10": [1.8, 3.8, 5.2], "optB88-vdW": [2.5, 4.4, 5.8], "RPBE": [2.1, 4.1, 5.5], "range": [0.9, 0.8, 0.7], "range_without_RPBE": [0.9, 0.8, 0.7]}}}, "in_rev-vdW-DF2": {"apart": {"CH2C*": "C to 1 Ni and 2 Si; C to 1 Si", "CHC*": "C to 1 Ni and 2 Si; C to 1 Ni and 1 Si", "H*": "H to 1 Si"}, "along_the_path": {"before": {"eV_against_the_top_on_the_structures_mesh": -1.54, "parting_C2–H4_Å": 1.1, "bonded": "C to 1 Ni and 2 Si; C to 1 Si"}, "top": {"eV_against_the_top_on_the_structures_mesh": 0.0, "parting_C2–H4_Å": 1.9, "bonded": "C to 1 Ni and 2 Si; C to 1 Si; H to 1 Si"}, "after": {"eV_against_the_top_on_the_structures_mesh": -0.26, "parting_C2–H4_Å": 2.5, "bonded": "C to 1 Ni and 2 Si; C to 1 Si; H to 1 Ni and 1 Si"}}, "at_the_top": {"bonds_to_the_slab_Å": {"C1–Si(s)": [1.86, 1.91], "C1–Ni(s)": [2.12], "C2–Si(s)": [1.86], "H4–Si(s)": [1.64]}, "own_bonds_Å": {"C1–C2": 1.44, "C2–H3": 1.09}, "bader_charge_e": -2.52, "bader_charges_e": {"C1": -1.44, "C2": -0.73, "H3": 0.07, "H4": -0.42}, "work_function_eV": {"clean": 4.92, "with_it": 4.76}, "d_band_centre_of_the_bonded_atoms_when_clean_eV": -2.19, "largest_move_of_a_slab_atom_Å": 0.33, "wavenumbers_cm-1": "740i 216 351 388 545 578 633 712 1061 1092 1359 3040", "structure_Å": "C1 0.00 0.00 0.36; C2 0.22 -1.15 1.20; H3 -0.05 -1.21 2.26; H4 -1.44 -1.94 0.71; Ni(s) 0.58 -0.62 -1.58; Si(s) -1.57 0.43 -0.55; Si(s) 1.53 0.99 -0.20; Si(s) 1.32 -2.14 0.07; Si(s) -1.83 -3.21 -0.24"}}, "run_times": ["a search for a fragment's poses with the learned potential PET-MAD (94 atoms): 210 s on 16 vCPUs (AMD EPYC).", "a search for a step's saddles with the learned potential PET-MAD (94 atoms): 2,038 s on 16 vCPUs (AMD EPYC).", "rev-vdW-DF2 search for a saddle and its ends in our DFT code, with the learned potential PET-MAD choosing the steps (94 atoms): 831 s on 16 vCPUs (AMD EPYC).", "rev-vdW-DF2 relaxation of a slab in our DFT code (90 atoms): 40 s on 16 vCPUs (AMD EPYC).", "rev-vdW-DF2 single point on a slab in our DFT code, with a search for lower electronic states, 3 runs (90 to 94 atoms): 17 to 305 s each on 16 vCPUs (AMD EPYC).", "r²SCAN+rVV10 single point on a slab in our DFT code, with a search for lower electronic states, 2 runs (90 to 94 atoms): 106 to 206 s each on 16 vCPUs (AMD EPYC).", "optB88-vdW single point on a slab in our DFT code, with a search for lower electronic states, 2 runs (90 to 94 atoms): 37 to 71 s each on 16 vCPUs (AMD EPYC).", "RPBE single point on a slab in our DFT code, with a search for lower electronic states, 2 runs (90 to 94 atoms): 27 to 52 s each on 16 vCPUs (AMD EPYC).", "searches for saddles and their ends with a learned potential, and not DFT (94 atoms): 26 s on one shared H100.", "rev-vdW-DF2 force constants of an adsorbate by finite differences in our DFT code (94 atoms): 403 s on 16 vCPUs (AMD EPYC)."]}